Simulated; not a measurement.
{"formula": "C11H12Cl2N2S2", "space_group": "Fdd2", "property": "Bader charges", "method": {"name": "r²SCAN+rVV10, with Bader's analysis of the density", "program": "our DFT code", "known_error": "In our tests on over 100 crystals, our DFT code's and VASP's mean charges of an element differed by 0.01 e in the median, and by about 0.3 e at most, in perchlorates, where our DFT code's match a calculation with all the electrons."}, "notes": ["Sites are numbered by element in the order of the structure's list, and are given only where an element's atoms differ by 0.05 e or more.", "A Bader charge is not an oxidation state: in a salt it's usually smaller, and in an alloy it also counts how the atoms share the space.", "Our own script averages the atoms' charges, and gives any maximum of the density on a bond between two like atoms of a non-metal or metalloid to those atoms.", "The remaining notes are on the crystal's structure and ground state.", "In a crystal of molecules, the gap in r²SCAN+rVV10 was typically 35 to 45% narrower than by G₀W₀ in our tests."], "values": {"mean_charges_e": {"C": 0.13, "H": 0.2, "N": -1.38, "S": 0.24, "Cl": -0.78}, "charges_of_unlike_sites_e": {"C1": -0.24, "C2": 0.03, "C3": 0.46, "C4": -0.2, "C5": 0.51, "C6": 0.05, "H1": 0.14, "H2": 0.17, "H3": 0.14, "H4": 0.13, "H5": 0.11, "H6": 0.51}, "mean_basin_volumes_Å3": {"C": 10.5, "H": 4.8, "N": 13.9, "S": 24.0, "Cl": 34.5}}, "structure": {"cell": {"a": 17.205, "b": 18.915, "c": 7.837}, "sites": [["C", "8a", 0, 0, 0], ["C", "16b", 0.0193, 0.1494, 0.8444], ["C", "16b", 0.0253, 0.2181, 0.7881], ["C", "16b", 0.0821, 0.1031, 0.8195], ["C", "16b", 0.099, 0.4474, 0.9331], ["C", "16b", 0.1009, 0.379, 0.9883], ["H", "16b", 0.0113, 0.4542, 0.5812], ["H", "16b", 0.0205, 0.2429, 0.3033], ["H", "16b", 0.0345, 0.3665, 0.4057], ["H", "16b", 0.0497, 0.4698, 0.8676], ["H", "16b", 0.0499, 0.3467, 0.9674], ["H", "16b", 0.0975, 0.2921, 0.6651], ["N", "16b", 0.0901, 0.2405, 0.7084], ["S", "16b", 0.0877, 0.0153, 0.8799], ["Cl", "16b", 0.0839, 0.1203, 0.3031]], "relaxed_in": "r²SCAN+rVV10", "starting_structure": "a measured one from the Crystallography Open Database"}, "ground_state": {"method": "r²SCAN+rVV10", "program": "our DFT code", "energy_above_hull_meV_per_atom": 206, "magnetic_order": "none"}, "run_times": {"this_property": ["Our DFT code, r²SCAN+rVV10 single point with Bader charges (58 atoms, 60 k-points): 40 s on 16 vCPUs (AMD EPYC)."]}}